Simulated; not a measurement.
{"what": "Modifying a surface, as before an etch: added HF, on Ge(111), with one H on each top Ge atom", "coverage": "4 HF molecules in the cell, which is 3.2 per nm², or 4/9 for each (1×1) cell of the unreconstructed face", "series": "The coverage changes, through 1, 2, 3, 4 and 6 in the cell.", "method": "Plane-wave PAW DFT in our DFT code, with a smooth cutoff centred on 570 eV, a Γ-centred 3×3 mesh, a dipole correction, and Gaussian smearing of 0.02 eV, extrapolated to zero. Slabs and gases were relaxed in r²SCAN+rVV10. RPBE, rev-vdW-DF2 and HSE06 are single points on the r²SCAN+rVV10 structures and lattice, and of those only rev-vdW-DF2 has dispersion. The cell keeps the untreated lattice, so a modified layer can be strained. Energies have no zero-point, thermal or spin–orbit terms, and none is a barrier. Each slab's energy had a search for lower electronic states, spin-polarised ones included (a lighter one in HSE06). Each gas is the lowest of a few shapes, in each functional's own lowest spin, which needn't be the measured ground state.", "starting_surface": "Ge₅₄H₁₈, over 124.7 Å². The slab was cut from the bulk crystal, with 3 bilayers and an H-capped back. The lowest bilayer and its H are held.", "search": "Basin hopping with short anneals, on the learned potentials PET-MAD-XS and PET-MAD-S (1.6), which have no spin, tried 8,721 structures, with the added atoms on the surface, in its bonds and beneath it. From the lowest, 400 more were tried on another learned potential. In at least one round the lowest there didn't count, as part of its layer had come off or stood too high. The lowest structures on like materials, at a neighbouring coverage (after a further search), with other added elements and at a lower coverage (with whole molecules added) were also tried here, first on a learned potential. The structure shown was missed by this coverage's own search, and found by a further search from a neighbouring coverage's lowest. The surface's own atoms could move, but none was added or lost. A structure didn't count if a molecule had come off (but for a hydride that hydrogen bonds hold), if two like added atoms had bonded, if one lay among the held atoms, or if it stood over 6 Å above the starting top. DFT calculated 32 of them and relaxed 21, with PET-MAD-S choosing the optimiser's steps. The lowest in this cell needn't be the real surface's form, nor one that it can reach.", "known_errors": "This kind's check against measurements passed for structures, and missed for energies and levels. In r²SCAN+rVV10, 25 bond lengths of adatoms on metals, Si and Ge were off by a mean 1.3% (0.03 Å), and the commonest site was right in all 30 layers, though for I on Ni(100) the lowest structure was a rebuilt one, and not the measured overlayer. It overbound H, O, Cl and I on metals by a mean 12% of the bond to the free atom (0.41 eV in 14 cases, against a mark of 8%), and by 28% in the four with a halogen. On those 14, rev-vdW-DF2 erred by 12% and RPBE by 5%. They take the lowest calculated coverage, which can be below the measured one. In r²SCAN+rVV10, eight changes of a work function, ionisation energy or electron affinity were off by a mean 38% (0.51 eV, against a mark of 25%), and 11 of 12 measured signs were right. The largest error was 87% (2.6 eV), for O on diamond, where the search found a rebuilt layer that the real surface needn't have. No binding energy was checked on a semiconductor. Against nine measured enthalpies of reactions among main-group gases, the bare electronic energies were off by a mean 2% (0.16 eV) in r²SCAN+rVV10, 8% in RPBE, 5% in rev-vdW-DF2 and 2% in HSE06. Against four of tungsten's fluorides, which also lack spin–orbit coupling, r²SCAN+rVV10 overbound by a mean 7% (0.9 eV). Removal energies haven't been checked against measurements, and aren't etch rates. They can jump by several eV between coverages, with how well the hole heals. Of about 1,600 whose remaining atoms another calculation also reached, a fifth were over 10% lower with the rest in its lowest known form. RPBE's removal energies can be far below the others'. In one test each on Si, TiN and HfO₂, relaxing the slabs in RPBE at its own volume raised them by 1, 5 and 19% (up to 0.65 eV), which closed under a fifth of that difference. A second search, twice as hard and from another seed, ended over 0.05 eV a cell above or below the first in 3 of 78 plain overlayers, and in 33 of 76 rebuilt layers. Those 33 differed by a median 3% of the mean reaction energy (0.04 eV), and four by over 10%. On the same structures and one k-point, VASP differed from our DFT code by a mean 0.7% in both 173 reaction energies (0.01 eV) and 100 removal energies (0.03 eV). Lower structures can still have been missed. A rebuilt layer's shift of levels depends on the structure that its search ended in, which all the methods share. In 76 such layers a second search moved it by a mean 22% (0.24 eV) in r²SCAN+rVV10, and by up to 2 eV, with a change of sign. It moved 78 plain overlayers' shifts by a mean 4%, and seven of those by 0.05 to 0.5 eV.", "lowest_structure_in_r²SCAN+rVV10": "Back bonds broken in the cell: 1. Added atoms that lie beneath a neighbour, other than H on N, O or a halogen: 0. Atoms other than H, N, O, S and halogens that lie over 1.2 Å from the starting places that they best match: 1 Ge (up to 1.2 Å). Still whole: 3 of the 4 HF. A whole HF that only dispersion holds didn't count, and might be lower.", "reaction_energies_eV (negative is downhill)": [{"reaction": "HF(g) → HF(surface, split or whole)", "mean_from_the_starting_surface": {"r²SCAN+rVV10": -0.32, "RPBE": -0.07, "rev-vdW-DF2": -0.28, "HSE06": -0.16}, "methods_on_its_sign": "they agree", "mean_from_3_to_4_in_the_cell": {"r²SCAN+rVV10": -0.53, "RPBE": -0.22, "rev-vdW-DF2": -0.48, "HSE06": -0.38}}], "taking_off_an_atom": {"about": "The energy to take one atom of the surface into the gas, alone or with ligands from within 5 Å. PET-MAD-S ranked up to 12 unlike atoms that have enough within that reach, mostly with only their own and the nearest others, and DFT relaxed what the easiest of those left behind. That had no further search, so each value is an upper bound on its reaction's energy in this cell. A lone atom was taken from a modified site. Bonds and moves are net changes, since a like atom can drop into the hole. Only these products were tried.", "from_the_starting_surface": [{"leaves_as": "GeH(g)", "its_unpaired_electrons_in_r²SCAN+rVV10": 1, "energy_eV": {"r²SCAN+rVV10": 5.63, "RPBE": 4.2, "rev-vdW-DF2": 4.74, "HSE06": 5.51}, "methods_on_the_sign": "they agree", "bonds_cut": {"Ge–Ge": 3}, "its_ligands": "It had 1 of its 1 ligand already.", "atoms_tried": 2, "largest_move_of_the_rest_Å": 0.19, "doubts": ["Some of these results are doubtful; see the notes after them."], "notes_on_the_results": {"doubts": ["It has little or no gap in r²SCAN+rVV10, and the mesh was chosen for a slab with one."]}}], "gave_no_value": ["GeF", "GeF₂"]}, "the_modified_layer": {"about": "All in r²SCAN+rVV10, as means over each group. For the surface's own atoms, two numbers are the values before and after the modification. Bonds are judged by distance. A back bond joins two of the starting surface's atoms, other than H and terminal groups, and counts as broken once it's 25% longer or another atom has gone into it. ICOHP (more negative for a stronger covalent bond, and not a bond energy) and the bond order ICOBI come from our DFT code's own, still provisional projection, and compare only between bonds of the same elements. Bader's charges are left out where their basins are in doubt. Löwdin's depend on the projection, and show only trends.", "added_atoms": [{"atoms": "3 F, bonded to 1 H", "height_over_those_Å": -0.01, "Bader_charge_e": -0.78, "Löwdin_charge_e": -0.46, "F–H": {"length_Å": 0.964, "ICOHP_eV": -8.81, "ICOBI": 0.61}}, {"atoms": "1 F, bonded to 1 Ge", "height_over_those_Å": 1.87, "Bader_charge_e": -0.75, "Löwdin_charge_e": -0.47, "F–Ge": {"length_Å": 1.872, "ICOHP_eV": -5.06, "ICOBI": 0.5}}, {"atoms": "3 H, bonded to 1 F", "height_over_those_Å": 0.01, "Bader_charge_e": 0.75, "Löwdin_charge_e": 0.48, "H–F": {"length_Å": 0.964, "ICOHP_eV": -8.81, "ICOBI": 0.61}}, {"atoms": "1 H, bonded to 1 Ge", "height_over_those_Å": 1.56, "Bader_charge_e": -0.36, "Löwdin_charge_e": -0.08, "H–Ge": {"length_Å": 1.562, "ICOHP_eV": -5.72, "ICOBI": 0.82}}], "lowest_and_highest_added_atom_over_the_starting_top_Å": [-3.31, 1.84], "mean_distance_to_the_nearest_like_added_atom_Å": {"H": 2.85, "F": 2.44}, "the_surface's_atoms": [{"atoms": "1 Ge, bonded to 1 F of the added atoms", "rise_Å": 1.21, "Bader_charge_e": [0.0, 0.54], "change_of_Löwdin_charge_e": 0.45, "back_bonds_an_atom": {"before": 4.0, "kept": 3.0, "broken": 1.0}, "kept_back_bonds": {"to": "Ge", "length_Å": [2.438, 2.465], "ICOHP_eV": [-5.29, -5.3], "ICOBI": [0.904, 0.877]}}, {"atoms": "1 Ge, bonded to 1 H of the added atoms", "rise_Å": -0.11, "Bader_charge_e": [0.0, 0.28], "change_of_Löwdin_charge_e": 0.09, "back_bonds_an_atom": {"before": 4.0, "kept": 3.0, "broken": 1.0}, "kept_back_bonds": {"to": "Ge", "length_Å": [2.449, 2.439], "ICOHP_eV": [-5.25, -5.32], "ICOBI": [0.889, 0.902]}}], "broken_back_bonds_in_the_cell": 1, "held_by_hydrogen_bonds_alone": {"HF": 3}}, "levels_eV": {"about": "The edges are the highest filled and lowest empty levels on the mesh, from the vacuum over the top face. The whole slab's are often states of its untreated back, so the upper half's take only levels with a third or more of their weight above about the starting slab's middle, and can jump by 1 eV or more as a level crosses that share. They are a thin slab's, which may be surface states, and aren't the bulk's ionisation energy or electron affinity.", "edges": {"r²SCAN+rVV10": {"before": {"whole_slab": [-4.54, -3.73], "upper_half": [-4.54, -3.73]}, "after": {"whole_slab": [-5.24, -4.41], "upper_half": [-5.24, -4.41]}}, "HSE06": {"before": {"whole_slab": [-4.7, -3.52], "upper_half": [-4.7, -3.52]}, "after": {"whole_slab": [-5.42, -4.21], "upper_half": [-5.42, -4.21]}}}, "rise_of_the_vacuum_level_over_the_held_atoms'_potential": {"r²SCAN+rVV10": 0.69, "RPBE": 0.67, "rev-vdW-DF2": 0.67, "HSE06": 0.72}}, "other_structures": {"others_that_r²SCAN+rVV10_relaxed_to_within_0.01_to_0.2_eV_a_cell": 2, "some_with_other_sites_or_bonds (which needn't be the next lowest)": [{"r²SCAN+rVV10_energy_above_this_one_eV_a_cell": 0.43, "added_atoms": "3 F bonded to 1 Ge; 3 H bonded to 1 Ge; 1 F bonded to 1 H; 1 H bonded to 1 F. Broken bonds of the surface's own: 3."}, {"r²SCAN+rVV10_energy_above_this_one_eV_a_cell": 0.86, "added_atoms": "4 F bonded to 1 Ge; 4 H bonded to 1 Ge. Broken bonds of the surface's own: 5. New ones: 1."}, {"r²SCAN+rVV10_energy_above_this_one_eV_a_cell": 0.87, "added_atoms": "4 H bonded to 1 Ge; 3 F bonded to 1 Ge; 1 F bonded to 1 Ge, with at least one of those over 0.6 Å above it. Broken bonds of the surface's own: 4."}]}, "structure": {"about": "Relaxed in r²SCAN+rVV10, in Cartesian Å, and without its 27 deepest atoms.", "cell": [[12.0, 0.0, 0.0], [-6.0, 10.392, 0.0], [0.0, 0.0, 30.0]], "added": ["F 6.06 1.18 14.21", "H 6.00 0.22 14.19", "F -0.05 9.13 14.11", "H -0.87 8.70 13.76", "H 7.35 1.89 13.63", "F 8.08 2.33 13.22", "F -1.98 8.09 13.14", "H -2.01 8.08 9.06"], "others": ["H 7.49 6.65 12.52", "H 3.96 0.58 12.50", "H 0.51 6.63 12.47", "H -1.89 3.53 12.40", "H -5.97 10.38 12.39", "H 2.02 10.26 12.39", "H 5.91 3.52 12.38", "H 3.98 6.93 12.35", "H 1.98 3.47 12.35", "Ge -2.00 8.08 11.26", "Ge 7.87 6.86 11.04", "Ge 3.99 0.14 11.02", "Ge 0.13 6.86 11.00", "Ge -1.98 3.47 10.87", "Ge 2.01 10.37 10.86", "Ge 12.00 0.00 10.85", "Ge 5.99 3.47 10.85", "Ge 3.99 6.93 10.81", "Ge 1.99 3.47 10.81", "Ge 8.01 4.61 10.09", "Ge 6.01 1.15 10.09", "Ge 9.99 1.16 10.09", "Ge 6.00 8.09 10.06", "Ge 1.99 1.15 10.05", "Ge 4.00 4.62 10.03", "Ge -0.02 4.62 10.03", "Ge 1.99 8.09 10.03", "Ge 6.00 1.16 7.64", "Ge 8.00 4.62 7.64", "Ge 10.00 1.16 7.64", "Ge 6.00 8.08 7.62", "Ge 2.00 1.16 7.61", "Ge 4.00 4.62 7.60", "Ge 2.00 8.07 7.60", "Ge 0.01 4.62 7.60", "Ge -2.00 8.08 7.50", "Ge 8.00 2.31 6.81", "Ge 4.00 9.24 6.80", "Ge 0.00 2.31 6.80", "Ge 4.01 2.31 6.80", "Ge 6.00 5.77 6.80", "Ge 0.02 9.25 6.79", "Ge -2.01 5.75 6.79", "Ge -4.02 9.25 6.79", "Ge 2.00 5.77 6.78"]}, "run_times": ["r²SCAN+rVV10 relaxation of the starting surface in our DFT code, with other functionals' single points (72 atoms): 608 s on 16 vCPUs (AMD EPYC).", "r²SCAN+rVV10 relaxations of a gas in our DFT code, with other functionals' single points, 2 runs (2 atoms): 582 to 1,851 s each on 8 vCPUs (AMD EPYC).", "relaxations with the treatment undone, on the learned potential PET-MAD-S (1.6): 28 s on 16 vCPUs (Intel Xeon 6975P-C).", "r²SCAN+rVV10 relaxations of the surfaces that products leave behind, in our DFT code, with other functionals' single points, 2 runs (70 to 78 atoms): 3,005 to 7,027 s each on 16 vCPUs (AMD EPYC, AMD EPYC 9755).", "HSE06 single points in our DFT code, from r²SCAN+rVV10's states (70 atoms): 98 s on one H200.", "a look for atoms to remove, on the learned potential PET-MAD-S (1.6), 2 runs: 20 to 108 s each on 16 vCPUs (AMD EPYC 9755, Intel Xeon).", "basin hopping on the learned potentials PET-MAD-XS and PET-MAD-S (1.6), 7 runs (80 atoms): 809 to 2,537 s each on 16 vCPUs (AMD EPYC, Intel Xeon).", "random changes to structures, with no calculation, 2 runs: 5 s each on 4 vCPUs (AMD EPYC).", "relaxations with a learned potential, and not DFT, 8 runs (80 atoms): 1 to 31 s each on one shared H100.", "r²SCAN+rVV10 relaxations of a coverage's candidates in our DFT code, with other functionals' single points, 5 runs (80 atoms): 2,350 to 4,469 s each on 16 vCPUs (AMD EPYC 9755, Intel Xeon).", "HSE06 single points in our DFT code, from r²SCAN+rVV10's states (80 atoms): 64 s on one H100."]}